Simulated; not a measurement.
{"formula": "VFePdPt", "space_group": "I-4m2", "property": "plasma frequency and Fermi velocity", "method": {"name": "r²SCAN", "program": "The DFT code and BoltzTraP2 26.3.1", "known_error": "In our tests on 28 metals, its plasma frequencies missed the measured ones by 13% in the median and were mostly too high, most of all in the magnets Fe and FeSn, at 1.7 and 2.6 times the measured."}, "notes": ["BoltzTraP2 interpolated the bands from 301 irreducible k-points. The sums over the Fermi surface are at 300 K, without spin–orbit coupling. The plasma frequency is Drude's, unscreened. All electrons are taken to have one mean free path λ, which isn't calculated. Correlations that make electrons heavier are left out.", "These are the figures of the magnetic order that is given, and can change much with that order.", "The remaining notes are on the crystal's structure and ground state.", "r²SCAN puts the magnetic metals Cr, Fe and Co too low in energy beside many of their compounds, so one that has been made can seem unstable, most of all where that element is among its competing phases.", "r²SCAN can give a metal moments that are too large, or that the real one lacks, and can choose the wrong order."], "structure": {"cell": {"a": 3.81, "c": 7.756}, "sites": [["V", "2a", 0, 0, 0], ["Fe", "2c", 0, 0.5, 0.25], ["Pd", "2b", 0, 0, 0.5], ["Pt", "2d", 0, 0.5, 0.75]], "relaxed_in": "r²SCAN", "starting_structure": "a calculated one from the Alexandria database"}, "values": {"plasma_frequency_eV": 3.84, "rms_fermi_velocity_1e5_m_per_s": 3.62, "resistivity_times_mean_free_path_1e-16_ohm_m2": 14.6, "lowest_plasma_frequency_eV": 3.58, "highest_plasma_frequency_eV": 4.3, "resistivity_times_mean_free_path_along_best_axis_1e-16_ohm_m2": 12.4, "resistivity_times_mean_free_path_along_worst_axis_1e-16_ohm_m2": 16.0, "spin_polarisation_of_current_percent": 31}, "ground_state": {"method": "r²SCAN", "program": "dft", "energy_above_hull_meV_per_atom": 62, "magnetic_order": "ferrimagnetic"}, "notes_on_the_results": {"notes": ["The plasma frequency is 3.58 eV in the ab plane and 4.30 along c, with a root mean square of 3.84.", "The resistivity times λ is 16.0 × 10⁻¹⁶ Ω m² in the ab plane and 12.4 along c, with a harmonic mean of 14.6.", "The mean plasma frequency is 3.10 eV for the majority spin and 2.26 eV for the minority spin, which add in squares. In these sums the two spins have 0.12 and 0.48 states per eV and atom, with root-mean-square velocities of 6.48 and 2.39 × 10⁵ m/s. With one relaxation time, the current's spin polarisation is 31%, in favour of the majority spin."]}, "run_times": {"this_property": ["r²SCAN single point with band energies, 3 runs (4 atoms, 3,888 k-points, spin-polarised): from 9 s (bands at 163 k-points) to 23 s (bands at 301 k-points) on 16 vCPUs (AMD EPYC), summing to 51 s.", "BoltzTraP2, band interpolation and Boltzmann transport, 2 runs (4 atoms, 10 bands): 13 s (163 irreducible k-points) and 15 s (301 irreducible k-points) on 4 vCPUs (AMD EPYC).", "Together these used 15 vCPU-minutes."]}}